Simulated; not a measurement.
{"material": "amorphous Zr₀.₉Mg₀.₁O₁.₉ on GaN", "family": "amorphous insulators on GaN and silicon carbide", "design": {"channel": "GaN", "host": "Zr", "guest": "Mg", "share": 0.1, "nitrogen": 0}, "what": "one cell of amorphous Zr₀.₉Mg₀.₁O₁.₉", "formula": "Mg4Zr32O68", "method": "Quenched from the melt with the learned potential PET-MAD, which also gave the vibrations, and relaxed with its cell in r²SCAN (our DFT code). The gap with vibrations is from one snapshot, so its difference from the gap at rest is noisy. A gap is at Γ. It passes over one filled level for every 20 anions, and up to as many empty ones that are spread over fewer than ten atoms. The optical permittivity is from r²SCAN in VASP.", "check_against_measurements": {"summary": "Barriers for holes were compared with 18 photoemission values from three groups, mostly of simple oxides on GaN. A change of insulator within one group's values was 0.63 eV off, against 1.03 eV for predicting no change, but among the metal oxides alone it was hardly better than predicting no change. Barriers for electrons failed the same check (1.6 eV off, no better than no change), and oxynitrides, the interface's own dipole and the other properties are unchecked.", "properties": {"barrier for holes": {"bar": "missed, with an error in a change of 0.63 eV, where 0.5 was allowed and predicting no change gives 1.03", "least_change_taken_as_resolved": "0.65 eV"}}, "failed": {"barrier for electrons": "an error in a change of 1.63 eV, against a bar of 0.50 and 1.60 for predicting no change"}}, "known_limit": "Against 12 measured cases on GaN and SiC, ten of this method's conduction edges were within about 0.8 eV, as often high as low. MgO's was about 3 eV too low, and that of an oxide of Al and Ti 1.5 eV too high. So a change in the barrier for electrons between insulators was no better than predicting none.", "caveats": ["By our own rule, a cell is partly crystallised if its cations' strongest Bragg peak is over half a perfect crystal's. Glassy ones have 0.15 to 0.4 of it, and some lie between.", "The hybrid's gaps of these glasses can miss those of real films by about 2 eV either way. Silica's is 9.9 eV against a measured 8.9 (Afanas'ev and Stesmans, 2000), and MgO's barriers on GaN are 2.3 eV for holes and 0.1 for electrons, against a measured 1.2 and 2.8 (Supardan and colleagues, 2019)."], "quench_ps": 14.4, "partly_crystallised": false, "density_g_cm3": 5.219, "optical_permittivity_zz": 4.504, "gap_ev": {"r2scan": 4.281, "hse06": 5.37, "dielectric_dependent_pbe0": 5.868, "dielectric_dependent_pbe0_with_vibrations": 5.436}, "cations": {"Mg": {"anions_around": 5.25, "median_bond_angstrom": 2.07}, "Zr": {"anions_around": 6.656, "median_bond_angstrom": 2.136}}, "largest_force_left_ev_angstrom": 0.021, "structure_from_learned_potential": {"lattice_angstrom": [[11.052, 0.0, 0.0], [0.0, 11.052, 0.0], [0.0, 0.0, 11.052]], "sites_fractional": [["Mg", 0.8336, 0.4869, 0.9611], ["Zr", 0.2318, 0.4535, 0.3772], ["O", 0.3033, 0.954, 0.7225], ["O", 0.87, 0.814, 0.8834], ["O", 0.5432, 0.6321, 0.5104], ["O", 0.4711, 0.5668, 0.0555], ["O", 0.1828, 0.2825, 0.3214], ["Zr", 0.0466, 0.781, 0.9403], ["O", 0.6999, 0.9036, 0.4699], ["Zr", 0.4922, 0.2189, 0.2719], ["Mg", 0.8868, 0.993, 0.8351], ["O", 0.0728, 0.9483, 0.842], ["Zr", 0.131, 0.6506, 0.2013], ["Zr", 0.2634, 0.9637, 0.1479], ["Mg", 0.6084, 0.1939, 0.5732], ["Zr", 0.9283, 0.2308, 0.0388], ["O", 0.3159, 0.1897, 0.8116], ["O", 0.9877, 0.4032, 0.031], ["O", 0.7397, 0.5617, 0.1007], ["O", 0.1006, 0.3365, 0.7865], ["O", 0.4093, 0.4044, 0.688], ["Zr", 0.7408, 0.4282, 0.6878], ["Zr", 0.4336, 0.0313, 0.8449], ["O", 0.4957, 0.1068, 0.4307], ["Zr", 0.767, 0.7132, 0.1868], ["O", 0.7095, 0.7752, 0.6889], ["O", 0.9695, 0.1621, 0.4868], ["Zr", 0.1812, 0.601, 0.6359], ["O", 0.6261, 0.7793, 0.0546], ["O", 0.3234, 0.6481, 0.2752], ["O", 0.5699, 0.9091, 0.8796], ["O", 0.2837, 0.1935, 0.5342], ["O", 0.2945, 0.0228, 0.9727], ["O", 0.1038, 0.7435, 0.7656], ["Zr", 0.4181, 0.4922, 0.8933], ["O", 0.0037, 0.5973, 0.6124], ["Zr", 0.2967, 0.7792, 0.4094], ["Zr", 0.8499, 0.0049, 0.5254], ["O", 0.6505, 0.2692, 0.7258], ["O", 0.2734, 0.4004, 0.9747], ["O", 0.6054, 0.7614, 0.2922], ["O", 0.7887, 0.5888, 0.585], ["Zr", 0.9556, 0.2361, 0.6974], ["Zr", 0.2537, 0.3023, 0.6795], ["O", 0.5052, 0.0836, 0.6811], ["O", 0.4078, 0.3765, 0.3881], ["O", 0.1969, 0.469, 0.1942], ["Zr", 0.2576, 0.3003, 0.1346], ["O", 0.1478, 0.6414, 0.0188], ["O", 0.812, 0.6541, 0.366], ["O", 0.544, 0.1214, 0.9674], ["O", 0.4403, 0.3363, 0.1468], ["O", 0.091, 0.9121, 0.0683], ["Zr", 0.8889, 0.6963, 0.7262], ["O", 0.1634, 0.8169, 0.2775], ["Zr", 0.6303, 0.731, 0.8503], ["Zr", 0.3759, 0.0313, 0.5651], ["O", 0.0816, 0.5794, 0.3714], ["O", 0.5857, 0.0496, 0.2058], ["O", 0.564, 0.3894, 0.9225], ["Zr", 0.4541, 0.718, 0.151], ["O", 0.9008, 0.1415, 0.2007], ["O", 0.1286, 0.2006, 0.0448], ["Zr", 0.1345, 0.1319, 0.417], ["O", 0.487, 0.6423, 0.8114], ["O", 0.9595, 0.7316, 0.1635], ["O", 0.7772, 0.0775, 0.9612], ["O", 0.6548, 0.3017, 0.2598], ["O", 0.3946, 0.8876, 0.2707], ["Zr", 0.9781, 0.9299, 0.2203], ["Zr", 0.125, 0.9063, 0.6641], ["Zr", 0.8118, 0.2416, 0.3288], ["O", 0.8407, 0.3422, 0.821], ["O", 0.973, 0.1533, 0.8803], ["O", 0.9382, 0.8688, 0.6358], ["O", 0.2456, 0.5373, 0.7917], ["O", 0.7983, 0.9057, 0.1592], ["O", 0.951, 0.9348, 0.3941], ["O", 0.7355, 0.1403, 0.4582], ["O", 0.7623, 0.3173, 0.0399], ["O", 0.3409, 0.8104, 0.0613], ["O", 0.313, 0.5878, 0.4986], ["Zr", 0.9208, 0.5255, 0.4562], ["Zr", 0.6895, 0.72, 0.4984], ["Mg", 0.6066, 0.4268, 0.1055], ["Zr", 0.1579, 0.1127, 0.881], ["O", 0.4411, 0.8726, 0.4912], ["O", 0.9007, 0.3923, 0.3402], ["O", 0.1924, 0.7676, 0.5594], ["O", 0.968, 0.5952, 0.8741], ["O", 0.8419, 0.0907, 0.6912], ["O", 0.1659, 0.4181, 0.5538], ["Zr", 0.6696, 0.2384, 0.8993], ["Zr", 0.1111, 0.4782, 0.9183], ["O", 0.2091, 0.9749, 0.489], ["O", 0.6306, 0.3826, 0.535], ["Zr", 0.6555, 0.9747, 0.0461], ["O", 0.3406, 0.1325, 0.1991], ["Zr", 0.4749, 0.4694, 0.529], ["Zr", 0.5578, 0.9398, 0.3525], ["O", 0.886, 0.3757, 0.5904], ["O", 0.125, 0.0464, 0.258], ["O", 0.7443, 0.5767, 0.818], ["O", 0.1093, 0.1229, 0.6859]]}, "structure_after_r2scan": {"lattice_angstrom": [[11.176, 0.248, -0.175], [0.248, 10.974, -0.437], [-0.175, -0.437, 10.673]], "sites_fractional": [["Mg", 0.8217, 0.4798, 0.976], ["Zr", 0.1985, 0.3801, 0.3888], ["O", 0.3283, 0.9428, 0.7126], ["O", 0.9464, 0.7946, 0.8997], ["O", 0.4816, 0.6532, 0.4816], ["O", 0.4521, 0.6506, 0.9536], ["O", 0.0896, 0.2546, 0.3252], ["Zr", 0.1298, 0.7949, 0.9416], ["O", 0.7224, 0.8819, 0.4812], ["Zr", 0.499, 0.2351, 0.2851], ["Mg", 0.9333, 0.9753, 0.8517], ["O", 0.1144, 0.9637, 0.8424], ["Zr", 0.1011, 0.608, 0.2167], ["Zr", 0.2529, 0.0081, 0.1413], ["Mg", 0.6, 0.2018, 0.5808], ["Zr", 0.9642, 0.2615, 0.1122], ["O", 0.3063, 0.1729, 0.7538], ["O", 0.995, 0.4445, 0.051], ["O", 0.7251, 0.5497, 0.1194], ["O", 0.1003, 0.3084, 0.8025], ["O", 0.4225, 0.374, 0.693], ["Zr", 0.6998, 0.4431, 0.7109], ["Zr", 0.4559, 0.058, 0.8509], ["O", 0.4853, 0.1289, 0.4401], ["Zr", 0.7502, 0.7096, 0.2023], ["O", 0.6782, 0.7872, 0.7109], ["O", 0.9349, 0.1677, 0.4942], ["Zr", 0.1393, 0.6009, 0.6238], ["O", 0.6432, 0.7762, 0.0481], ["O", 0.3709, 0.6702, 0.2404], ["O", 0.5324, 0.9033, 0.9133], ["O", 0.2574, 0.2158, 0.509], ["O", 0.3135, 0.0957, 0.9749], ["O", 0.1562, 0.7483, 0.7547], ["Zr", 0.44, 0.4774, 0.8656], ["O", 0.968, 0.6533, 0.5763], ["Zr", 0.3298, 0.7879, 0.3952], ["Zr", 0.8549, 0.0006, 0.5516], ["O", 0.6643, 0.268, 0.7357], ["O", 0.2945, 0.3868, 0.9369], ["O", 0.5887, 0.7947, 0.2769], ["O", 0.7545, 0.589, 0.6], ["Zr", 0.9533, 0.275, 0.669], ["Zr", 0.2464, 0.3325, 0.68], ["O", 0.5219, 0.0804, 0.6816], ["O", 0.3974, 0.3729, 0.3795], ["O", 0.2136, 0.441, 0.2085], ["Zr", 0.2989, 0.3076, 0.1002], ["O", 0.1478, 0.6328, 0.0277], ["O", 0.7592, 0.643, 0.3806], ["O", 0.5913, 0.1364, 0.9525], ["O", 0.4723, 0.3349, 0.1257], ["O", 0.0753, 0.9256, 0.0755], ["Zr", 0.8753, 0.71, 0.7416], ["O", 0.1521, 0.7706, 0.2823], ["Zr", 0.6, 0.7174, 0.858], ["Zr", 0.3719, 0.0619, 0.5713], ["O", 0.0765, 0.5358, 0.3893], ["O", 0.5842, 0.0561, 0.2075], ["O", 0.6004, 0.4272, 0.9157], ["Zr", 0.4433, 0.7665, 0.1234], ["O", 0.8873, 0.1467, 0.2212], ["O", 0.1401, 0.2119, 0.0623], ["Zr", 0.105, 0.1108, 0.44], ["O", 0.537, 0.5718, 0.7261], ["O", 0.9409, 0.7015, 0.2075], ["O", 0.7831, 0.0127, 0.9295], ["O", 0.6591, 0.3039, 0.2747], ["O", 0.3746, 0.9137, 0.2505], ["Zr", 0.9912, 0.8919, 0.2361], ["Zr", 0.1657, 0.9005, 0.653], ["Zr", 0.8114, 0.2471, 0.3625], ["O", 0.8518, 0.3702, 0.8086], ["O", 0.9611, 0.1603, 0.9325], ["O", 0.9193, 0.881, 0.6764], ["O", 0.2314, 0.5154, 0.7708], ["O", 0.8061, 0.8991, 0.1829], ["O", 0.9818, 0.9456, 0.4248], ["O", 0.7143, 0.1095, 0.4565], ["O", 0.792, 0.3066, 0.0383], ["O", 0.2968, 0.848, 0.0277], ["O", 0.2724, 0.4841, 0.5436], ["Zr", 0.8839, 0.5242, 0.4553], ["Zr", 0.6454, 0.7246, 0.5226], ["Mg", 0.6406, 0.39, 0.1093], ["Zr", 0.153, 0.1392, 0.8721], ["O", 0.4677, 0.8957, 0.4858], ["O", 0.884, 0.3969, 0.3057], ["O", 0.2223, 0.7363, 0.5331], ["O", 0.0027, 0.5683, 0.7899], ["O", 0.8533, 0.1221, 0.7118], ["O", 0.0831, 0.381, 0.5784], ["Zr", 0.7583, 0.196, 0.8779], ["Zr", 0.1051, 0.4831, 0.9086], ["O", 0.235, 0.9623, 0.4829], ["O", 0.6048, 0.3801, 0.538], ["Zr", 0.6712, 0.9706, 0.052], ["O", 0.3343, 0.1689, 0.2177], ["Zr", 0.4565, 0.4819, 0.5356], ["Zr", 0.5898, 0.9689, 0.3725], ["O", 0.8374, 0.3751, 0.5554], ["O", 0.1297, 0.0216, 0.2737], ["O", 0.7561, 0.6075, 0.8525], ["O", 0.094, 0.0932, 0.6496]]}, "run_times": ["r²SCAN and HSE06 on the channel's crystal in our DFT code (4 atoms): 11 s on 16 vCPUs (Intel Xeon).", "melt, quench and vibrations of the glass with PET-MAD, 6 runs (104 atoms): 2,527 to 2,628 s each on 4 vCPUs (AMD EPYC).", "r²SCAN relaxation of the glass in our DFT code, 6 runs (104 atoms): 164 to 568 s each on 16 vCPUs (AMD EPYC).", "levels of the glass in our DFT code, once with HSE06 and twice with dielectric-dependent PBE0, 6 runs (104 atoms): 197 to 679 s each on 16 vCPUs (AMD EPYC, Intel Xeon).", "melt and quench of the insulator on the channel with PET-MAD, 10 runs (284 atoms): 580 to 3,036 s each on 16 vCPUs (AMD EPYC, Intel Xeon).", "r²SCAN relaxation of the stack in our DFT code, 10 runs (374 atoms): 377 to 968 s each on 16 vCPUs (Intel Xeon)."]}